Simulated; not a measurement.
{"formula": "LaSe3", "space_group": "Cmcm", "property": "Bader charges", "method": {"name": "r²SCAN+rVV10, with Bader's analysis of the density", "program": "our DFT code", "known_error": "In our tests on over 100 crystals, our DFT code's and VASP's mean charges of an element differed by 0.01 e in the median, and by about 0.3 e at most, in perchlorates, where our DFT code's match a calculation with all the electrons."}, "notes": ["Sites are numbered by element in the order of the structure's list, and are given only where an element's atoms differ by 0.05 e or more.", "A Bader charge is not an oxidation state: in a salt it's usually smaller, and in an alloy it also counts how the atoms share the space.", "Our own script averages the atoms' charges, and gives any maximum of the density on a bond between two like atoms of a non-metal or metalloid to those atoms.", "Electrons between the atoms, as in an electride, count as an atom's unless the density has a maximum there."], "caution": "The crystal's structure or ground state is in some doubt; see the notes after the results.", "structure": {"cell": {"a": 4.017, "b": 25.146, "c": 4.028}, "sites": [["La", "4c", 0, 0.1688, 0.25], ["Se", "4c", 0, 0.2954, 0.25], ["Se", "4c", 0, 0.5699, 0.25], ["Se", "4c", 0, 0.9302, 0.25]], "relaxed_in": "r²SCAN+rVV10", "starting_structure": "a calculated one from the Alexandria database"}, "values": {"mean_charges_e": {"La": 1.77, "Se": -0.59}, "charges_of_unlike_sites_e": {"Se1": -1.18, "Se2": -0.29, "Se3": -0.29}, "mean_basin_volumes_Å3": {"La": 20.1, "Se": 27.2}}, "ground_state": {"method": "r²SCAN+rVV10", "program": "our DFT code", "energy_above_hull_meV_per_atom": 85, "magnetic_order": "none"}, "notes_on_the_results": {"notes": ["The remaining notes are on the crystal's structure and ground state.", "Learned potentials relaxed some other structures of this formula and put them higher, and DFT didn't calculate them, so one may still be lower."]}, "run_times": {"this_property": ["Our DFT code, r²SCAN+rVV10 single point with Bader charges (8 atoms, 528 k-points): 12 s on 16 vCPUs (AMD EPYC)."]}}